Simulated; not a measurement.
{"formula": "MnRh4Al5", "space_group": "P4/mmm", "property": "plasma frequency and Fermi velocity", "method": {"name": "r²SCAN", "program": "The DFT code and BoltzTraP2 26.3.1", "known_error": "In our tests on 28 metals, its plasma frequencies missed the measured ones by 13% in the median and were mostly too high, most of all in the magnets Fe and FeSn, at 1.7 and 2.6 times the measured."}, "notes": ["BoltzTraP2 interpolated the bands from 387 irreducible k-points. The sums over the Fermi surface are at 300 K, without spin–orbit coupling. The plasma frequency is Drude's, unscreened. All electrons are taken to have one mean free path λ, which isn't calculated. Correlations that make electrons heavier are left out.", "These are the figures of the magnetic order that is given, and can change much with that order.", "The remaining notes are on the crystal's structure and ground state.", "r²SCAN can give a metal moments that are too large, or that the real one lacks, and can choose the wrong order."], "caution": "The crystal's structure or ground state is in some doubt; see the notes after the results.", "values": {"plasma_frequency_eV": 3.91, "rms_fermi_velocity_1e5_m_per_s": 5.57, "resistivity_times_mean_free_path_1e-16_ohm_m2": 20.5, "lowest_plasma_frequency_eV": 3.67, "highest_plasma_frequency_eV": 4.02, "resistivity_times_mean_free_path_along_best_axis_1e-16_ohm_m2": 18.8, "resistivity_times_mean_free_path_along_worst_axis_1e-16_ohm_m2": 24.8, "spin_polarisation_of_current_percent": 17}, "structure": {"cell": {"a": 2.948, "c": 15.338}, "sites": [["Mn", "1a", 0, 0, 0], ["Rh", "2g", 0, 0, 0.2055], ["Rh", "2g", 0, 0, 0.4022], ["Al", "1d", 0.5, 0.5, 0.5], ["Al", "2h", 0.5, 0.5, 0.1056], ["Al", "2h", 0.5, 0.5, 0.3027]], "relaxed_in": "r²SCAN", "starting_structure": "a calculated one from the Alexandria database"}, "ground_state": {"method": "r²SCAN", "program": "dft", "energy_above_hull_meV_per_atom": 14, "magnetic_order": "ferromagnetic", "kind_of_order_is_decided_in_this_method": false}, "notes_on_the_results": {"notes": ["The plasma frequency is 4.02 eV in the ab plane and 3.67 along c, with a root mean square of 3.91.", "The resistivity times λ is 18.8 × 10⁻¹⁶ Ω m² in the ab plane and 24.8 along c, with a harmonic mean of 20.5.", "The mean plasma frequency is 2.99 eV for the majority spin and 2.52 eV for the minority spin, which add in squares. In these sums the two spins have 0.16 and 0.09 states per eV and atom, with root-mean-square velocities of 5.36 and 5.91 × 10⁵ m/s. With one relaxation time, the current's spin polarisation is 17%, in favour of the majority spin.", "The remaining notes are on the crystal's structure and ground state.", "The magnetic order is undecided, since the lowest states are too close to rank with confidence."]}, "run_times": {"this_property": ["r²SCAN single point with band energies, 5 runs (10 atoms, 1,024 k-points, spin-polarised): from 14 s (bands at 70 k-points) to 26 s (bands at 320 k-points) on 16 vCPUs (AMD EPYC), summing to 1.7 min.", "BoltzTraP2, band interpolation and Boltzmann transport, 3 runs (10 atoms, 19 bands): from 10 s (70 irreducible k-points) to 18 s (156 irreducible k-points) on 4 vCPUs (AMD EPYC), summing to 45 s.", "Together these used 30 vCPU-minutes."]}}